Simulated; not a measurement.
{"formula": "Ra2PmRuO6", "space_group": "Fm-3m", "property": "effective masses", "method": {"name": "r²SCAN without spin–orbit coupling or phonons, as the bare bands' conductivity masses, averaged over each edge's carriers at 300 K", "program": "Our DFT code and BoltzTraP2 26.3.1"}, "notes": ["The distance to the next band is the least at one k-point, among the states within 0.1 eV of the edge.", "The masses are averaged over magnetic domains.", "Spin–orbit coupling on its heavy atoms can change the masses markedly.", "Real 4f levels, which are left out, can lie within the gap, and then take the place of a band edge.", "The moments are held in their order, which a real crystal may have lost at 300 K. Another order, even of nearly the same energy, can halve or double a heavy mass.", "The remaining notes are on the crystal's structure and ground state.", "Nearly all the compounds of Ra from which the hull is built are copies of like elements' compounds, so a missing competing phase is likelier than usual.", "Pm is calculated as trivalent, with its 4f electrons held in the core, so their moment and levels are left out. Its PAW file is pslibrary's, regenerated with an added f projector that was set by agreement with VASP.", "The ground state's values with spin–orbit coupling are our DFT code's without it, plus the changes that VASP finds in r²SCAN, since our DFT code can't add it with our PAW files that hold 4f electrons in the core.", "The magnetic orders were compared without spin–orbit coupling, which is strong on Ru, and can change which is lowest.", "r²SCAN can choose the wrong magnetic order, or give one to a crystal that really has none."], "caution": "Some of these results are doubtful; see the notes after them.", "structure": {"cell": {"a": 8.557}, "sites": [["Ra", "8c", 0.25, 0.25, 0.25], ["Pm", "4a", 0, 0, 0], ["Ru", "4b", 0.5, 0.5, 0.5], ["O", "24e", 0.2704, 0, 0]], "relaxed_in": "r²SCAN", "starting_structure": "a calculated one, made by putting other elements into a structure from the Materials Project or the Crystallography Open Database, with its cell estimated from like compounds, by learned potentials and a fit to DFT's volumes"}, "values": {"electron_mass_mₑ": 0.85, "electron_density_of_states_mass_mₑ": 1.2, "effective_density_of_conduction_states_at_300_K_per_cm3": 3.4e+19, "distance_to_the_next_conduction_band_of_its_spin_eV": 0.49, "hole_mass_mₑ": 3.3, "hole_density_of_states_mass_mₑ": 4.0, "effective_density_of_valence_states_at_300_K_per_cm3": 2e+20, "distance_to_the_next_valence_band_of_its_spin_eV": 0.2}, "ground_state": {"method": "r²SCAN", "program": "our DFT code", "energy_above_hull_meV_per_atom": 0, "magnetic_order_without_4f_moments": "antiferromagnetic"}, "notes_on_the_results": {"notes": ["The gap of these bands, 1.01 eV, is well under HSE06's, 2.27, so their edges may be other states than the real ones, or have other shapes.", "The magnetic cell is twice as large as the crystal's primitive cell. That folds the bands, so the next band can be the same one, brought from another wavevector.", "The remaining notes are on the crystal's structure and ground state.", "The crystal's relaxation began in space group R-3 with 10 atoms in the primitive cell, and ended within 0.03 Å of the higher symmetry of space group Fm-3m.", "Without a U, the gap in r²SCAN of a compound with moments on an open d shell can be several times too narrow."], "on_the_method": {"known_error": "We have no test on magnets or on bands as narrow as its holes', whose masses depend strongly on the functional, and whose real carriers often hop as small polarons."}}, "run_times": {"this_property": ["Our DFT code, r²SCAN single point with band energies, 5 runs (20 atoms, 108 k-points, spin-polarised): from 29 s (bands at 91 k-points) to 2.4 min (bands at 320 k-points) on 16 vCPUs, summing to 7.7 min.", "BoltzTraP2, band interpolation and Boltzmann transport (20 atoms, 10 bands, 616 irreducible k-points): 11 s on 4 vCPUs (AMD EPYC).", "Together these used 2.1 vCPU-hours."]}}